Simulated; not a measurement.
{"material": "Al₀.₃₇₅Ga₀.₆₂₅As/Ge on Ge(110)", "family": "junctions between semiconductors of different families", "design": {"substrate": "Ge", "face": "110", "first": "Al0.375Ga0.625As", "second": "Ge"}, "junction": "Al₀.₃₇₅Ga₀.₆₂₅As/Ge on Ge(110)", "substrate": "Ge", "face": "110", "method": "VASP. Each layer is strained to the substrate's lattice and relaxed in r²SCAN+rVV10. Its band edges are HSE06's, plus the shift that spin–orbit coupling gives the valence edge in r²SCAN. A superlattice of the two, relaxed in r²SCAN, lines them up. An alloy's conduction edge is the centre of its lowest unfolded valley. Its valence edge comes from the centre of its cell's three top levels, split again by the standard three-band formula, with its parents' calculated splitting under this strain and the cell's own strength of spin–orbit coupling.", "check_against_measurements": {"summary": "Against 14 measured junctions between families, the barrier for holes missed by 0.38 eV on average and by up to 0.75. Ten have germanium or its tin alloy as one side, six of them from one laboratory, and all ten steps came out too large in size. Only two join a III–V to a II–VI, and both came out about 0.2 eV too small. The other two, with silicon and copper chloride, came out 0.6 eV too small, and silicon-rich layers were left out of these rules after that was seen. Ten were measured on (001), where the offset depends on the interface's make-up, and all were calculated on (110). Barriers for electrons missed by 0.34 on average, their changes were no better than predicting none, and the gaps weren't scored.", "properties": {"barrier for holes": {"bar": "missed, with values 0.38 eV off on average against a bar of 0.34, though its error in a change is 0.17 where predicting no change has 0.49", "least_change_taken_as_resolved": "0.65 eV"}}, "failed": {"barrier for electrons": "an error in a change of 0.34 eV, against a bar of 0.17 and 0.33 for predicting no change"}}, "limits": "The atoms are at rest and the interfaces abrupt. Each layer is taken as coherent and uniform, whether or not it could be grown so. This method's gaps are mostly too small, by up to about 0.3 eV in cubic III–V compounds, 0.5 in cubic II–VI ones and 0.9 in ZnO, so it can close a narrow gap that is really open. Real interfaces between families mix and dope each other, which is left out. Against the centre of the top levels in cells of 256 atoms, in r²SCAN without spin–orbit coupling, an alloy's valence edge was mostly within 0.04 eV, but up to 0.12 too low in alloys of very unlike anions, whose highest, partly localised level lay up to 0.18 above it. The small cell also mixes the valleys, so the conduction edge can lie 0.3 eV above the cell's lowest level, and is then uncertain by about 0.1.", "definition": "A barrier is the step in energy that a carrier meets in passing from the first layer into the second, as the mean of the superlattice's two interfaces. For electrons it is the second layer's conduction edge less the first's, and for holes the first layer's valence edge less the second's.", "barriers_eV": {"HSE06": {"electrons": -0.258, "holes": -0.845}, "HSE06 with spin–orbit coupling": {"electrons": -0.258, "holes": -0.839}}, "alignment_as_calculated": "of type I, with both carriers in the second layer, though its smaller barrier is near enough to zero for the method's error to change the type", "first_layer": {"material": "Al0.375Ga0.625As", "cell": "one special quasirandom structure of 32 atoms", "unstrained_a_by_Vegards_law_A": 5.656, "mean_strain_in_plane_percent": -0.11, "strain_along_growth_axis_percent": 0.1, "mean_tensile_stress_in_plane_GPa": -0.2, "mean_bond_lengths_A": {"Al–As": 2.448, "Ga–As": 2.448}, "band_gap_eV": {"HSE06": 1.915, "HSE06 with spin–orbit coupling": 1.813}, "HSE06_valleys_above_conduction_edge_eV": {"Γ": [0.0], "X": [0.14, 0.14, 0.12], "Δ": [0.18, 0.18, 0.16], "L": [0.21, 0.21, 0.2, 0.2]}, "splitting_of_top_two_valence_bands_from_its_parents_under_this_strain_eV": 0.009, "small_cells_own_highest_level_above_the_valence_edge_eV": -0.001, "structure_before_relaxing": {"cell_A": [[7.99, 0.0, 0.0], [0.0, 11.3, 0.0], [0.0, 0.0, 8.004]], "symbols": ["Al", "As", "Al", "As", "Ga", "As", "Al", "As", "Al", "As", "Ga", "As", "Al", "As", "Ga", "As", "Ga", "As", "Ga", "As", "Ga", "As", "Ga", "As", "Al", "As", "Ga", "As", "Ga", "As", "Ga", "As"], "positions_A": [[0.0, 0.0, 1.0], [0.0, 1.412, 3.001], [1.998, 2.825, 3.001], [1.998, 4.238, 1.0], [0.0, 0.0, 5.002], [0.0, 1.412, 7.003], [1.998, 2.825, 7.003], [1.998, 4.238, 5.002], [0.0, 5.65, 1.0], [0.0, 7.062, 3.001], [1.998, 8.475, 3.001], [1.998, 9.888, 1.0], [0.0, 5.65, 5.002], [0.0, 7.062, 7.003], [1.998, 8.475, 7.003], [1.998, 9.888, 5.002], [3.995, 0.0, 1.0], [3.995, 1.412, 3.001], [5.993, 2.825, 3.001], [5.993, 4.238, 1.0], [3.995, 0.0, 5.002], [3.995, 1.412, 7.003], [5.993, 2.825, 7.003], [5.993, 4.238, 5.002], [3.995, 5.65, 1.0], [3.995, 7.062, 3.001], [5.993, 8.475, 3.001], [5.993, 9.888, 1.0], [3.995, 5.65, 5.002], [3.995, 7.062, 7.003], [5.993, 8.475, 7.003], [5.993, 9.888, 5.002]]}, "structure_after_relaxing": {"cell_A": [[7.99, 0.0, 0.0], [0.0, 11.3, 0.0], [0.0, 0.0, 8.007]], "symbols": ["Al", "As", "Al", "As", "Ga", "As", "Al", "As", "Al", "As", "Ga", "As", "Al", "As", "Ga", "As", "Ga", "As", "Ga", "As", "Ga", "As", "Ga", "As", "Al", "As", "Ga", "As", "Ga", "As", "Ga", "As"], "positions_A": [[-0.004, -0.001, 1.001], [0.002, 1.411, 3.002], [1.998, 2.828, 3.004], [1.997, 4.237, 1.001], [-0.003, -0.001, 5.004], [0.002, 1.411, 7.006], [1.998, 2.828, 7.004], [1.997, 4.238, 5.004], [0.001, 5.653, 1.001], [-0.001, 7.062, 3.002], [1.999, 8.477, 3.004], [1.997, 9.889, 1.001], [0.002, 5.656, 5.004], [-0.001, 7.062, 7.006], [1.999, 8.477, 7.005], [1.998, 9.889, 5.004], [3.998, -0.004, 1.001], [3.993, 1.409, 3.002], [5.991, 2.821, 3.004], [5.993, 4.238, 1.001], [3.999, -0.002, 5.004], [3.993, 1.409, 7.006], [5.991, 2.821, 7.004], [5.994, 4.239, 5.004], [3.994, 5.649, 1.001], [3.997, 7.061, 3.002], [5.991, 8.478, 3.004], [5.993, 9.885, 1.001], [3.996, 5.653, 5.004], [3.997, 7.061, 7.007], [5.991, 8.478, 7.005], [5.993, 9.886, 5.004]]}}, "second_layer": {"material": "Ge", "cell": "four atoms", "unstrained_a_by_Vegards_law_A": 5.65, "mean_strain_in_plane_percent": 0.0, "strain_along_growth_axis_percent": -0.0, "mean_tensile_stress_in_plane_GPa": -0.1, "mean_bond_lengths_A": {"Ge–Ge": 2.447}, "band_gap_eV": {"HSE06": 0.812, "HSE06 with spin–orbit coupling": 0.716}, "HSE06_valleys_above_conduction_edge_eV": {"L": [-0.0, -0.0, 0.0, 0.0], "Γ": [0.09], "Δ": [0.24, 0.24, 0.24], "X": [0.44, 0.44, 0.44]}, "r2SCAN_splitting_of_top_two_valence_bands_eV": 0.0, "structure_before_relaxing": {"cell_A": [[3.995, 0.0, 0.0], [0.0, 5.65, 0.0], [0.0, 0.0, 3.995]], "symbols": ["Ge", "Ge", "Ge", "Ge"], "positions_A": [[0.0, 0.0, 0.999], [0.0, 1.412, 2.996], [1.998, 2.825, 2.996], [1.998, 4.238, 0.999]]}, "structure_after_relaxing": {"cell_A": [[3.995, 0.0, 0.0], [0.0, 5.65, 0.0], [0.0, 0.0, 3.995]], "symbols": ["Ge", "Ge", "Ge", "Ge"], "positions_A": [[0.0, 0.0, 0.999], [0.0, 1.412, 2.996], [1.998, 2.825, 2.996], [1.998, 4.238, 0.999]]}}, "superlattice_before_relaxing": {"cell_A": [[7.99, 0.0, 0.0], [0.0, 11.3, 0.0], [0.0, 0.0, 31.994]], "symbols": ["Al", "As", "Al", "As", "Ga", "As", "Al", "As", "Al", "As", "Ga", "As", "Al", "As", "Ga", "As", "Ga", "As", "Ga", "As", "Ga", "As", "Ga", "As", "Al", "As", "Ga", "As", "Ga", "As", "Ga", "As", "Al", "As", "Al", "As", "Ga", "As", "Al", "As", "Al", "As", "Ga", "As", "Al", "As", "Ga", "As", "Ga", "As", "Ga", "As", "Ga", "As", "Ga", "As", "Al", "As", "Ga", "As", "Ga", "As", "Ga", "As", "Ge", "Ge", "Ge", "Ge", "Ge", "Ge", "Ge", "Ge", "Ge", "Ge", "Ge", "Ge", "Ge", "Ge", "Ge", "Ge", "Ge", "Ge", "Ge", "Ge", "Ge", "Ge", "Ge", "Ge", "Ge", "Ge", "Ge", "Ge", "Ge", "Ge", "Ge", "Ge", "Ge", "Ge", "Ge", "Ge", "Ge", "Ge", "Ge", "Ge", "Ge", "Ge", "Ge", "Ge", "Ge", "Ge", "Ge", "Ge", "Ge", "Ge", "Ge", "Ge", "Ge", "Ge", "Ge", "Ge", "Ge", "Ge", "Ge", "Ge", "Ge", "Ge", "Ge", "Ge"], "positions_A": [[7.987, 11.299, 1.001], [0.002, 1.411, 3.002], [1.998, 2.828, 3.004], [1.997, 4.237, 1.001], [7.988, 11.299, 5.004], [0.002, 1.411, 7.006], [1.998, 2.828, 7.004], [1.997, 4.238, 5.004], [0.001, 5.653, 1.001], [7.989, 7.062, 3.002], [1.999, 8.477, 3.004], [1.997, 9.889, 1.001], [0.002, 5.656, 5.004], [7.989, 7.062, 7.006], [1.999, 8.477, 7.005], [1.998, 9.889, 5.004], [3.998, 11.296, 1.001], [3.993, 1.409, 3.002], [5.991, 2.821, 3.004], [5.993, 4.238, 1.001], [3.999, 11.298, 5.004], [3.993, 1.409, 7.006], [5.991, 2.821, 7.004], [5.994, 4.239, 5.004], [3.994, 5.649, 1.001], [3.997, 7.061, 3.002], [5.991, 8.478, 3.004], [5.993, 9.885, 1.001], [3.996, 5.653, 5.004], [3.997, 7.061, 7.007], [5.991, 8.478, 7.005], [5.993, 9.886, 5.004], [7.987, 11.299, 9.008], [0.002, 1.411, 11.009], [1.998, 2.828, 11.011], [1.997, 4.237, 9.008], [7.988, 11.299, 13.011], [0.002, 1.411, 15.013], [1.998, 2.828, 15.011], [1.997, 4.238, 13.011], [0.001, 5.653, 9.008], [7.989, 7.062, 11.009], [1.999, 8.477, 11.011], [1.997, 9.889, 9.008], [0.002, 5.656, 13.011], [7.989, 7.062, 15.013], [1.999, 8.477, 15.012], [1.998, 9.889, 13.011], [3.998, 11.296, 9.008], [3.993, 1.409, 11.009], [5.991, 2.821, 11.011], [5.993, 4.238, 9.008], [3.999, 11.298, 13.011], [3.993, 1.409, 15.013], [5.991, 2.821, 15.011], [5.994, 4.239, 13.011], [3.994, 5.649, 9.008], [3.997, 7.061, 11.008], [5.991, 8.478, 11.011], [5.993, 9.885, 9.008], [3.996, 5.653, 13.011], [3.997, 7.061, 15.014], [5.991, 8.478, 15.012], [5.993, 9.886, 13.011], [7.99, 0.0, 17.012], [7.99, 1.412, 19.01], [1.998, 2.825, 19.01], [1.998, 4.238, 17.012], [7.99, 0.0, 21.008], [7.99, 1.412, 23.005], [1.998, 2.825, 23.005], [1.998, 4.238, 21.008], [7.99, 0.0, 25.003], [7.99, 1.412, 27.0], [1.998, 2.825, 27.0], [1.998, 4.238, 25.003], [7.99, 0.0, 28.998], [7.99, 1.412, 30.995], [1.998, 2.825, 30.995], [1.998, 4.238, 28.998], [7.99, 5.65, 17.012], [7.99, 7.062, 19.01], [1.998, 8.475, 19.01], [1.998, 9.888, 17.012], [7.99, 5.65, 21.008], [7.99, 7.062, 23.005], [1.998, 8.475, 23.005], [1.998, 9.888, 21.008], [7.99, 5.65, 25.003], [7.99, 7.062, 27.0], [1.998, 8.475, 27.0], [1.998, 9.888, 25.003], [7.99, 5.65, 28.998], [7.99, 7.062, 30.995], [1.998, 8.475, 30.995], [1.998, 9.888, 28.998], [3.995, 0.0, 17.012], [3.995, 1.412, 19.01], [5.993, 2.825, 19.01], [5.993, 4.238, 17.012], [3.995, 0.0, 21.008], [3.995, 1.412, 23.005], [5.993, 2.825, 23.005], [5.993, 4.238, 21.008], [3.995, 0.0, 25.003], [3.995, 1.412, 27.0], [5.993, 2.825, 27.0], [5.993, 4.238, 25.003], [3.995, 0.0, 28.998], [3.995, 1.412, 30.995], [5.993, 2.825, 30.995], [5.993, 4.238, 28.998], [3.995, 5.65, 17.012], [3.995, 7.062, 19.01], [5.993, 8.475, 19.01], [5.993, 9.888, 17.012], [3.995, 5.65, 21.008], [3.995, 7.062, 23.005], [5.993, 8.475, 23.005], [5.993, 9.888, 21.008], [3.995, 5.65, 25.003], [3.995, 7.062, 27.0], [5.993, 8.475, 27.0], [5.993, 9.888, 25.003], [3.995, 5.65, 28.998], [3.995, 7.062, 30.995], [5.993, 8.475, 30.995], [5.993, 9.888, 28.998]]}, "superlattice_after_relaxing": {"cell_A": [[7.99, 0.0, 0.0], [0.0, 11.3, 0.0], [0.0, 0.0, 31.994]], "symbols": ["Al", "As", "Al", "As", "Ga", "As", "Al", "As", "Al", "As", "Ga", "As", "Al", "As", "Ga", "As", "Ga", "As", "Ga", "As", "Ga", "As", "Ga", "As", "Al", "As", "Ga", "As", "Ga", "As", "Ga", "As", "Al", "As", "Al", "As", "Ga", "As", "Al", "As", "Al", "As", "Ga", "As", "Al", "As", "Ga", "As", "Ga", "As", "Ga", "As", "Ga", "As", "Ga", "As", "Al", "As", "Ga", "As", "Ga", "As", "Ga", "As", "Ge", "Ge", "Ge", "Ge", "Ge", "Ge", "Ge", "Ge", "Ge", "Ge", "Ge", "Ge", "Ge", "Ge", "Ge", "Ge", "Ge", "Ge", "Ge", "Ge", "Ge", "Ge", "Ge", "Ge", "Ge", "Ge", "Ge", "Ge", "Ge", "Ge", "Ge", "Ge", "Ge", "Ge", "Ge", "Ge", "Ge", "Ge", "Ge", "Ge", "Ge", "Ge", "Ge", "Ge", "Ge", "Ge", "Ge", "Ge", "Ge", "Ge", "Ge", "Ge", "Ge", "Ge", "Ge", "Ge", "Ge", "Ge", "Ge", "Ge", "Ge", "Ge", "Ge", "Ge"], "positions_A": [[7.989, 11.255, 1.008], [0.003, 1.327, 3.032], [2.0, 2.736, 3.015], [1.997, 4.181, 1.027], [7.988, 11.222, 5.027], [0.003, 1.337, 7.022], [1.998, 2.753, 7.003], [1.997, 4.162, 5.004], [0.001, 5.61, 1.005], [7.99, 6.981, 3.031], [2.001, 8.392, 3.013], [2.003, 9.838, 1.025], [0.002, 5.579, 5.026], [7.989, 6.986, 7.021], [1.999, 8.401, 7.008], [1.999, 9.813, 5.008], [3.997, 11.276, 0.975], [3.992, 1.323, 3.024], [5.989, 2.73, 3.018], [5.994, 4.183, 1.03], [3.998, 11.223, 5.023], [3.992, 1.336, 7.019], [5.99, 2.745, 7.007], [5.996, 4.163, 5.008], [3.994, 5.606, 1.004], [3.996, 6.976, 3.031], [5.989, 8.392, 3.012], [5.987, 9.837, 1.023], [3.998, 5.576, 5.028], [3.996, 6.985, 7.024], [5.991, 8.402, 7.007], [5.992, 9.811, 5.008], [7.987, 11.224, 9.015], [0.002, 1.335, 11.014], [1.997, 2.749, 10.995], [1.996, 4.162, 9.0], [7.986, 11.209, 13.007], [-0.004, 1.366, 14.984], [1.999, 2.785, 15.004], [1.996, 4.159, 12.984], [0.0, 5.576, 9.016], [7.989, 6.986, 11.015], [1.999, 8.4, 10.999], [1.996, 9.814, 9.003], [0.0, 5.569, 13.008], [7.99, 7.018, 14.989], [1.997, 8.452, 15.033], [1.998, 9.804, 12.992], [3.998, 11.22, 9.016], [3.992, 1.335, 11.013], [5.991, 2.744, 11.001], [5.994, 4.163, 9.004], [4.0, 11.208, 13.005], [4.0, 1.365, 14.984], [5.991, 2.802, 15.033], [5.996, 4.156, 12.992], [3.995, 5.569, 9.017], [3.996, 6.984, 11.014], [5.99, 8.399, 10.999], [5.994, 9.812, 9.003], [3.999, 5.566, 13.013], [3.996, 7.021, 14.99], [5.994, 8.452, 15.036], [5.993, 9.799, 12.992], [7.99, 0.024, 17.04], [7.993, 1.505, 18.996], [1.998, 2.922, 19.009], [1.998, 4.26, 16.969], [7.991, 0.08, 20.992], [7.991, 1.492, 22.993], [1.998, 2.905, 23.008], [1.998, 4.316, 21.012], [7.99, 0.081, 24.992], [7.99, 1.494, 26.988], [1.997, 2.908, 27.007], [1.998, 4.318, 25.006], [7.99, 0.098, 28.99], [7.99, 1.433, 31.034], [1.993, 2.846, 30.951], [1.999, 4.334, 29.002], [7.995, 5.674, 17.045], [7.989, 7.153, 18.997], [1.998, 8.564, 19.009], [1.998, 9.916, 16.976], [7.99, 5.73, 20.993], [7.99, 7.141, 22.993], [1.998, 8.555, 23.007], [1.998, 9.966, 21.009], [7.99, 5.731, 24.992], [7.99, 7.142, 26.989], [1.997, 8.557, 27.008], [1.997, 9.967, 25.006], [7.99, 5.748, 28.993], [7.989, 7.088, 31.034], [1.998, 8.497, 30.955], [1.995, 9.982, 29.005], [3.996, 0.024, 17.042], [3.993, 1.505, 18.997], [5.993, 2.915, 19.009], [5.993, 4.269, 16.978], [3.995, 0.08, 20.992], [3.995, 1.492, 22.993], [5.993, 2.904, 23.007], [5.993, 4.316, 21.009], [3.995, 0.08, 24.993], [3.995, 1.494, 26.989], [5.993, 2.908, 27.008], [5.992, 4.318, 25.005], [3.995, 0.091, 28.988], [3.996, 1.441, 31.022], [5.997, 2.848, 30.955], [5.992, 4.334, 29.004], [3.991, 5.674, 17.043], [3.996, 7.153, 18.996], [5.993, 8.566, 19.012], [5.992, 9.915, 16.979], [3.995, 5.73, 20.992], [3.995, 7.142, 22.992], [5.993, 8.555, 23.007], [5.993, 9.968, 21.011], [3.995, 5.731, 24.992], [3.995, 7.144, 26.989], [5.993, 8.557, 27.008], [5.993, 9.967, 25.006], [3.995, 5.749, 28.992], [3.996, 7.087, 31.034], [5.992, 8.497, 30.953], [5.994, 9.982, 29.004]]}, "run_times": ["r²SCAN+rVV10 relaxation of a strained layer in VASP, 2 runs (4 to 32 atoms): 65 to 756 s each on 16 vCPUs (AMD EPYC, Intel Xeon).", "r²SCAN and HSE06 levels of a strained layer in VASP, 2 runs (4 to 32 atoms): 246 to 938 s each on 16 vCPUs (AMD EPYC, Intel Xeon).", "r²SCAN levels of a strained layer, without and with spin–orbit coupling, in VASP, 2 runs (4 to 32 atoms): 62 to 504 s each on 16 vCPUs (Intel Xeon).", "r²SCAN relaxation of the superlattice in VASP (128 atoms): 2,074 s on 60 vCPUs (AMD EPYC)."]}